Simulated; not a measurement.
{"formula": "NbMo14Cr", "space_group": "P4/mmm", "property": "Bader charges", "method": {"name": "r²SCAN, with Bader's analysis of the density", "program": "our DFT code", "known_error": "In our tests on over 100 crystals, our DFT code's and VASP's mean charges of an element differed by 0.01 e in the median, and by about 0.3 e at most, in perchlorates, where our DFT code's match a calculation with all the electrons."}, "notes": ["Sites are numbered by element in the order of the structure's list, and are given only where an element's atoms differ by 0.05 e or more.", "A Bader charge is not an oxidation state: in a salt it's usually smaller, and in an alloy it also counts how the atoms share the space.", "Our own script averages the atoms' charges, and gives any maximum of the density on a bond between two like atoms of a non-metal or metalloid to those atoms.", "Electrons between the atoms, as in an electride, count as an atom's unless the density has a maximum there.", "The remaining notes are on the crystal's structure and ground state.", "r²SCAN puts the magnetic metals Cr, Fe and Co too low in energy beside many of their compounds, so one that has been made can seem unstable, most of all where that element is among its competing phases."], "values": {"mean_charges_e": {"Nb": 0.69, "Mo": -0.07, "Cr": 0.24}, "charges_of_unlike_sites_e": {"Mo1": -0.05, "Mo2": 0.0, "Mo3": 0.0, "Mo4": -0.08, "Mo5": -0.09}, "mean_basin_volumes_Å3": {"Nb": 13.9, "Mo": 15.9, "Cr": 12.1}}, "structure": {"cell": {"a": 6.287, "c": 6.285}, "sites": [["Nb", "1a", 0, 0, 0], ["Mo", "1b", 0, 0, 0.5], ["Mo", "1d", 0.5, 0.5, 0.5], ["Mo", "2e", 0, 0.5, 0.5], ["Mo", "2f", 0, 0.5, 0], ["Mo", "8r", 0.2532, 0.2532, 0.2492], ["Cr", "1c", 0.5, 0.5, 0]], "relaxed_in": "r²SCAN", "starting_structure": "a calculated one from the Alexandria database"}, "ground_state": {"method": "r²SCAN", "program": "our DFT code", "energy_above_hull_meV_per_atom": 42, "magnetic_order": "none"}, "run_times": {"this_property": ["Our DFT code, r²SCAN single point with Bader charges (16 atoms, 864 k-points): 29 s on 16 vCPUs (AMD EPYC)."]}}